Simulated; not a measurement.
{"formula": "Ga2TeS4", "space_group": "I4/m", "property": "core-level shift in X-ray photoemission", "of": {"line": "Te 3d", "reference": "NiTe₂, in space group 164"}, "method": {"name": "r²SCAN without spin–orbit coupling, with a core electron taken out of one atom in a supercell of 28 atoms, and the valence electrons relaxed (ΔSCF). Our own script subtracts the reference crystal's result", "program": "VASP 6.6.1, with our DFT code and pydefect 0.10.1 for a charged supercell's images", "known_error": "In our tests on 31 lines of mostly covalent crystals with a gap and no oxygen or halogen, it missed the measured shifts by 0.3 eV on average, usually too high, and by about 0.9 in diamond, AlN and ZnS, while in ionic oxides most shifts were about 1 eV too high."}, "notes": ["The hole leaves the supercell charged. The screening part includes a correction of +0.33 eV for its periodic images, with the electrons' permittivity of 5.8 to 8.0 that our DFT code gives in r²SCAN.", "Counted from the valence band's top, as the known error's measurements of such crystals are too, a shift tells as much of that top as of the atom's charge. Counted from the Fermi level, as most spectra are, the line would lie higher by up to that top's real distance from the conduction band. The top is r²SCAN's, whose error differs between kinds of state, so a small shift between two crystals with unlike tops may be the functional's.", "A positive shift is a higher binding energy than the reference's. The initial-state part is from the level's depth in the ground state, and the screening part is positive where the hole is screened less well than in the reference. Satellites, vibrations and surfaces are left out.", "The level's depth is from the crystal's own cell, and the screening part from two runs of the supercell with the same settings, with the hole and without. There the hole's atom is a species of its own, and the others may have softer PAW files.", "The reference was calculated at its measured structure.", "The remaining notes are on the crystal's structure and ground state.", "The gap in r²SCAN+rVV10 is typically 20 to 30% too narrow, by our tests."], "values": {"binding_energy_from_the_valence_band_top_eV": 573.34, "binding_energy_shift_eV": 0.72, "initial_state_part_eV": -0.43, "screening_part_eV": 1.16, "counted_from": "the valence band's top", "reference_counted_from": "the Fermi level"}, "structure": {"cell": {"a": 7.246, "c": 6.138}, "sites": [["Ga", "4d", 0, 0.5, 0.25], ["Te", "2a", 0, 0, 0], ["S", "8h", 0.1662, 0.333, 0]], "relaxed_in": "r²SCAN+rVV10", "starting_structure": "a calculated one from the Alexandria database"}, "ground_state": {"method": "r²SCAN+rVV10", "program": "our DFT code", "energy_above_hull_meV_per_atom": 8, "magnetic_order": "none"}, "run_times": {"this_property": ["Our DFT code, r²SCAN DFPT permittivity and Born charges with their ground state (7 atoms, 108 k-points, further k-points of its own for the field's response): 9 s on 16 vCPUs (AMD EPYC).", "pydefect, image-charge correction: 2 s on 4 vCPUs (AMD EPYC).", "Its runs, timed or not, include those on its reference."]}}